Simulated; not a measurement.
{"series": "Ions by the loss of X from Se(SMe)X, in the gas", "what_changes": "the ligand X", "about": "These values are gathered from the members' own records, and the series may have further members that aren't given here. A pair of members is compared in the methods that have both. The methods disagree on it if two put it in opposite orders, each by more than any stated margin, and it's otherwise too close to tell if one is within that margin. Signs are counted likewise. A percentage is null where the mean size is within the margin. Agreement between methods doesn't show that they're right.", "quantities": [{"quantity": "the threshold at 0 K of dissociative attachment, with the electron on what is lost, in eV", "methods_and_checks": ["A threshold is the least energy that an electron has to bring for the parts at rest, with no barrier or resonance calculated, and a negative one means that the step gives out energy. Single points in PySCF, in a triple-zeta basis with diffuse functions (quadruple zeta for CCSD(T)), on ωB97X-D3(BJ) structures, with a shared spin–orbit shift and, unless the value is vertical, zero-point energy. A member may never have been made. Each ion has the lowest form that any start reached. Other isomers weren't searched for, and may lie lower. Thresholds of attachment aren't checked against measurements."], "members": [{"member": "e⁻ + SeH(SMe) → Se(SMe) + H⁻ (X = H)", "ωB97M-V": 2.0, "PBE0-D3(BJ)": 2.07, "r²SCAN-D4": 1.95, "B2GP-PLYP-D3(BJ)": 2.15, "CCSD(T)": 2.06}, {"member": "e⁻ + SeMe(SMe) → Se(SMe) + CH3⁻ (X = Me)", "ωB97M-V": 2.25, "PBE0-D3(BJ)": 2.31, "r²SCAN-D4": 2.16, "B2GP-PLYP-D3(BJ)": 2.26, "CCSD(T)": 2.24}, {"member": "e⁻ + SeCl(SMe) → Se(SMe) + Cl⁻ (X = Cl)", "ωB97M-V": -1.21, "PBE0-D3(BJ)": -1.13, "r²SCAN-D4": -1.2, "B2GP-PLYP-D3(BJ)": -1.22, "CCSD(T)": -1.19}, {"member": "e⁻ + Se(SMe)2 → Se(SMe) + SMe⁻ (X = SMe, methanethiolato)", "ωB97M-V": 0.3, "PBE0-D3(BJ)": 0.41, "r²SCAN-D4": 0.32, "B2GP-PLYP-D3(BJ)": 0.35, "CCSD(T)": 0.31}], "agreement": {"margin": 0.05, "all methods": {"on_each_member's_sign": {"agree": 4, "disagree": 0}, "on_each_pair's_order": {"agree": 6, "disagree": 0}}, "PBE0-D3(BJ) against ωB97M-V": {"on_each_member's_sign": {"agree": 4, "disagree": 0}, "on_each_pair's_order": {"agree": 6, "disagree": 0}, "mean_difference": 0.08, "mean_absolute_difference_as_percent_of_the_mean_size": 5.6, "mean_absolute_difference_in_changes_between_members_as_percent_of_their_mean_size": 1.3}, "r²SCAN-D4 against ωB97M-V": {"on_each_member's_sign": {"agree": 4, "disagree": 0}, "on_each_pair's_order": {"agree": 6, "disagree": 0}, "mean_difference": -0.0275, "mean_absolute_difference_as_percent_of_the_mean_size": 3.0, "mean_absolute_difference_in_changes_between_members_as_percent_of_their_mean_size": 3.2}, "B2GP-PLYP-D3(BJ) against ωB97M-V": {"on_each_member's_sign": {"agree": 4, "disagree": 0}, "on_each_pair's_order": {"agree": 6, "disagree": 0}, "mean_difference": 0.05, "mean_absolute_difference_as_percent_of_the_mean_size": 3.8, "mean_absolute_difference_in_changes_between_members_as_percent_of_their_mean_size": 4.3}, "CCSD(T) against ωB97M-V": {"on_each_member's_sign": {"agree": 4, "disagree": 0}, "on_each_pair's_order": {"agree": 6, "disagree": 0}, "mean_difference": 0.02, "mean_absolute_difference_as_percent_of_the_mean_size": 1.7, "mean_absolute_difference_in_changes_between_members_as_percent_of_their_mean_size": 1.8}}}, {"quantity": "the threshold at 0 K of dissociative ionisation, in eV", "methods_and_checks": ["A threshold is the least energy that an electron has to bring for the parts at rest, with no barrier or resonance calculated, and a negative one means that the step gives out energy. Single points in PySCF, in a triple-zeta basis with diffuse functions (quadruple zeta for CCSD(T)), on ωB97X-D3(BJ) structures, with a shared spin–orbit shift and, unless the value is vertical, zero-point energy. A member may never have been made. Each ion has the lowest form that any start reached. Other isomers weren't searched for, and may lie lower. The check that follows covers only the members that are marked as within it. On 16 measured thresholds of dissociative ionisation (of halomethanes, three hydrides and three carbonyls), ωB97M-V is off by a mean of 0.25 eV (2.1%), which passes the limit of 3% that was set beforehand, as do its trends."], "members": [{"member": "e⁻ + SeH(SMe) → Se(SMe)⁺ + H + 2 e⁻ (X = H)", "note": "In the reference determinant of CCSD(T), Se(SMe)⁺ is a mixture of spins (⟨S²⟩ is 0.41, against 0.00 for a pure singlet), which makes CCSD(T) less sure.", "ωB97M-V": 11.26, "PBE0-D3(BJ)": 11.18, "r²SCAN-D4": 11.14, "B2GP-PLYP-D3(BJ)": 11.11, "CCSD(T)": 11.22}, {"member": "e⁻ + SeMe(SMe) → Se(SMe)⁺ + CH3 + 2 e⁻ (X = Me)", "note": "In the reference determinant of CCSD(T), Se(SMe)⁺ is a mixture of spins (⟨S²⟩ is 0.41, against 0.00 for a pure singlet), which makes CCSD(T) less sure.", "ωB97M-V": 10.8, "PBE0-D3(BJ)": 10.77, "r²SCAN-D4": 10.54, "B2GP-PLYP-D3(BJ)": 10.66, "CCSD(T)": 10.73}, {"member": "e⁻ + SeCl(SMe) → Se(SMe)⁺ + Cl + 2 e⁻ (X = Cl)", "note": "In the reference determinant of CCSD(T), Se(SMe)⁺ is a mixture of spins (⟨S²⟩ is 0.41, against 0.00 for a pure singlet), which makes CCSD(T) less sure.", "ωB97M-V": 10.88, "PBE0-D3(BJ)": 10.92, "r²SCAN-D4": 10.88, "B2GP-PLYP-D3(BJ)": 10.74, "CCSD(T)": 10.78}, {"member": "e⁻ + Se(SMe)2 → Se(SMe)⁺ + SMe + 2 e⁻ (X = SMe, methanethiolato)", "note": "In the reference determinant of CCSD(T), Se(SMe)⁺ is a mixture of spins (⟨S²⟩ is 0.41, against 0.00 for a pure singlet), which makes CCSD(T) less sure.", "ωB97M-V": 10.6, "PBE0-D3(BJ)": 10.64, "r²SCAN-D4": 10.53, "B2GP-PLYP-D3(BJ)": 10.53, "CCSD(T)": 10.55}], "agreement": {"margin": 0.05, "all methods": {"on_each_member's_sign": {"agree": 4, "disagree": 0}, "on_each_pair's_order": {"agree": 4, "disagree": 0, "too_close_to_tell": 2}}, "PBE0-D3(BJ) against ωB97M-V": {"on_each_member's_sign": {"agree": 4, "disagree": 0}, "on_each_pair's_order": {"agree": 6, "disagree": 0}, "mean_difference": -0.0075, "mean_absolute_difference_as_percent_of_the_mean_size": 0.4, "mean_absolute_difference_in_changes_between_members_as_percent_of_their_mean_size": 20.9}, "r²SCAN-D4 against ωB97M-V": {"on_each_member's_sign": {"agree": 4, "disagree": 0}, "on_each_pair's_order": {"agree": 5, "disagree": 0, "too_close_to_tell": 1}, "mean_difference": -0.113, "mean_absolute_difference_as_percent_of_the_mean_size": 1.0, "mean_absolute_difference_in_changes_between_members_as_percent_of_their_mean_size": 40.3}, "B2GP-PLYP-D3(BJ) against ωB97M-V": {"on_each_member's_sign": {"agree": 4, "disagree": 0}, "on_each_pair's_order": {"agree": 6, "disagree": 0}, "mean_difference": -0.125, "mean_absolute_difference_as_percent_of_the_mean_size": 1.1, "mean_absolute_difference_in_changes_between_members_as_percent_of_their_mean_size": 11.7}, "CCSD(T) against ωB97M-V": {"on_each_member's_sign": {"agree": 4, "disagree": 0}, "on_each_pair's_order": {"agree": 5, "disagree": 0, "too_close_to_tell": 1}, "mean_difference": -0.065, "mean_absolute_difference_as_percent_of_the_mean_size": 0.6, "mean_absolute_difference_in_changes_between_members_as_percent_of_their_mean_size": 9.7}}}, {"quantity": "the threshold at 0 K of dissociative attachment, with the electron on what remains, in eV", "methods_and_checks": ["A threshold is the least energy that an electron has to bring for the parts at rest, with no barrier or resonance calculated, and a negative one means that the step gives out energy. Single points in PySCF, in a triple-zeta basis with diffuse functions (quadruple zeta for CCSD(T)), on ωB97X-D3(BJ) structures, with a shared spin–orbit shift and, unless the value is vertical, zero-point energy. A member may never have been made. Each ion has the lowest form that any start reached. Other isomers weren't searched for, and may lie lower. Thresholds of attachment aren't checked against measurements."], "members": [{"member": "e⁻ + SeH(SMe) → Se(SMe)⁻ + H (X = H)", "ωB97M-V": 0.95, "PBE0-D3(BJ)": 0.93, "r²SCAN-D4": 0.94, "B2GP-PLYP-D3(BJ)": 0.89, "CCSD(T)": 0.91}, {"member": "e⁻ + SeMe(SMe) → Se(SMe)⁻ + CH3 (X = Me)", "ωB97M-V": 0.49, "PBE0-D3(BJ)": 0.52, "r²SCAN-D4": 0.34, "B2GP-PLYP-D3(BJ)": 0.44, "CCSD(T)": 0.42}, {"member": "e⁻ + SeCl(SMe) → Se(SMe)⁻ + Cl (X = Cl)", "ωB97M-V": 0.57, "PBE0-D3(BJ)": 0.68, "r²SCAN-D4": 0.68, "B2GP-PLYP-D3(BJ)": 0.52, "CCSD(T)": 0.47}, {"member": "e⁻ + Se(SMe)2 → Se(SMe)⁻ + SMe (X = SMe, methanethiolato)", "ωB97M-V": 0.29, "PBE0-D3(BJ)": 0.39, "r²SCAN-D4": 0.33, "B2GP-PLYP-D3(BJ)": 0.31, "CCSD(T)": 0.24}], "agreement": {"margin": 0.05, "all methods": {"on_each_member's_sign": {"agree": 4, "disagree": 0}, "on_each_pair's_order": {"agree": 4, "disagree": 0, "too_close_to_tell": 2}}, "PBE0-D3(BJ) against ωB97M-V": {"on_each_member's_sign": {"agree": 4, "disagree": 0}, "on_each_pair's_order": {"agree": 6, "disagree": 0}, "mean_difference": 0.055, "mean_absolute_difference_as_percent_of_the_mean_size": 11.3, "mean_absolute_difference_in_changes_between_members_as_percent_of_their_mean_size": 22.3}, "r²SCAN-D4 against ωB97M-V": {"on_each_member's_sign": {"agree": 4, "disagree": 0}, "on_each_pair's_order": {"agree": 5, "disagree": 0, "too_close_to_tell": 1}, "mean_difference": -0.0025, "mean_absolute_difference_as_percent_of_the_mean_size": 13.5, "mean_absolute_difference_in_changes_between_members_as_percent_of_their_mean_size": 40.3}, "B2GP-PLYP-D3(BJ) against ωB97M-V": {"on_each_member's_sign": {"agree": 4, "disagree": 0}, "on_each_pair's_order": {"agree": 6, "disagree": 0}, "mean_difference": -0.035, "mean_absolute_difference_as_percent_of_the_mean_size": 7.8, "mean_absolute_difference_in_changes_between_members_as_percent_of_their_mean_size": 11.7}, "CCSD(T) against ωB97M-V": {"on_each_member's_sign": {"agree": 4, "disagree": 0}, "on_each_pair's_order": {"agree": 5, "disagree": 0, "too_close_to_tell": 1}, "mean_difference": -0.065, "mean_absolute_difference_as_percent_of_the_mean_size": 11.3, "mean_absolute_difference_in_changes_between_members_as_percent_of_their_mean_size": 9.7}}}]}